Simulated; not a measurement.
{"formula": "NaTiP2O7", "space_group": "P2_1/c", "property": "relaxed structure and formation energy", "method": {"name": "r²SCAN+U (U = 1.4 eV on Ti)", "program": "dft", "known_error": "On oxides and halides with a U in our tests, it missed measured formation enthalpies by 0.03 eV per atom and volumes by 1% on average. Its competing phases and elements may have used any of our builds. Put on one zero, their energies agreed within 0.13 meV per atom in nine of ten, but about one magnetic run in fifty ended in another state."}, "notes": ["A learned potential took the relaxation's first steps, and DFT finished it. No distortion of lower symmetry was looked for, except any that an order of spins or orbitals brings, so the crystal may be unstable against one.", "The hull is built from a list of measured and predicted phases of these elements, in the same method. Most of those were relaxed by a learned potential and then loosely by DFT, which in a few left the potential's cell as it was.", "The energies of the metals with a U, and of O₂, F₂ and Cl₂, each have a shift that is fitted to measured formation enthalpies.", "A label such as P1 counts that element's sites, in the structure's order.", "The formation energy is relative to bcc Na, Ti's fitted energy, black P (measured enthalpies usually start from red P or else from white P, which lies higher) and O₂'s fitted energy.", "Our list of phases has no other structure of this formula, so none was compared.", "In our tests on six oxides and oxyhalides of Ti or V with one d electron, the gap in r²SCAN with a U was 0.1 to 0.7 eV too narrow in three, but about 0.8 too wide in the three whose measured gaps are only 0.1 to 0.2 eV.", "r²SCAN+U can choose the wrong magnetic order, or give one to a crystal that really has none.", "A U can give moments to a compound with one d electron that really has none, as it does the metal SrVO₃, and VO₂, whose ions really pair."], "caution": "Some of these results are doubtful; see the notes after them.", "values": {"formation_energy_eV_per_atom": -2.737, "energy_above_hull_meV_per_atom": 0, "band_gap_eV": 1.91, "gap_is_direct": true, "least_direct_gap_eV": 1.91, "density_g_per_cm3": 3.05, "volume_Å3_per_atom": 12.11, "magnetic_order": "ferromagnetic", "kind_of_order_is_decided_in_this_method": false, "net_moment_μB_per_formula_unit": 1.0, "dimensions_of_bonding": 3, "is_polar": false, "nearest_neighbours_Å": {"P–O": 1.5, "Ti–O": 2.0, "Na–O": 2.42}, "neighbours": {"Na": "8 O (6 at 2.42 to 2.67 and 2 at 3.07 to 3.10 Å) [1 more O at 3.46 Å]", "Ti": "6 O at 2.00 to 2.10 Å [TiO₆ octahedron, angles 84 to 95°]", "P1 and P2": "4 O at 1.50 to 1.62 Å", "O1, O3, O4 and O7": "1 P at 1.52 to 1.53 Å, 1 Ti at 2.00 to 2.09 Å (P–O–Ti 128 to 147°) and 1 Na at 2.42 to 2.67 Å", "O2": "1 P at 1.52 Å, 1 Ti at 2.10 Å (P–O–Ti 125°) and 2 Na at 2.46 and 3.07 Å", "O5": "1 P at 1.50 Å, 1 Ti at 2.01 Å (P–O–Ti 161°) and 1 Na at 3.10 Å", "O6": "2 P at 1.61 and 1.62 Å (134° apart) and 1 Na at 2.54 Å"}, "shortest_distances_of_other_pairs_Å": {"Na–P": 3.14, "Na–Ti": 3.54}, "lowest_mixture_of_other_formulas": [{"formula": "NaTi2(PO4)3", "space_group": "R-3c", "share_of_atoms": 0.818, "formation_energy_eV_per_atom": -2.838, "structure_is_from": "the Materials Project"}, {"formula": "Na5P3O10", "space_group": "C2/c", "share_of_atoms": 0.164, "formation_energy_eV_per_atom": -2.502, "structure_is_from": "the Materials Project"}, {"formula": "P", "share_of_atoms": 0.018}], "energy_above_that_mixture_meV_per_atom": -5}, "structure": {"cell": {"a": 7.408, "b": 7.916, "c": 9.787, "beta": 111.8}, "sites": [["Na", "4e", 0.2158, 0.0216, 0.2108], ["Ti", "4e", 0.2392, 0.0082, 0.7508], ["P", "4e", 0.1729, 0.713, 0.9552], ["P", "4e", 0.4273, 0.2447, 0.0433], ["O", "4e", 0.036, 0.5836, 0.8552], ["O", "4e", 0.1284, 0.607, 0.3969], ["O", "4e", 0.1953, 0.704, 0.1154], ["O", "4e", 0.3172, 0.2171, 0.8796], ["O", "4e", 0.3218, 0.1356, 0.6059], ["O", "4e", 0.3742, 0.6578, 0.939], ["O", "4e", 0.4845, 0.0816, 0.132]], "relaxed_in": "r²SCAN+U (U = 1.4 eV on Ti)", "before_relaxation": {"source": "a calculated one from the Materials Project", "space_group": "P2_1/c", "cell": {"a": 7.48, "b": 8.037, "c": 9.848, "beta": 111.67}, "sites": [["Na", "4e", 0.2156, 0.0224, 0.21], ["Ti", "4e", 0.239, 0.0094, 0.7505], ["P", "4e", 0.1721, 0.7131, 0.9535], ["P", "4e", 0.4294, 0.2438, 0.0457], ["O", "4e", 0.0339, 0.5867, 0.8512], ["O", "4e", 0.1305, 0.6069, 0.3975], ["O", "4e", 0.1927, 0.7003, 0.1133], ["O", "4e", 0.3181, 0.2146, 0.8824], ["O", "4e", 0.3242, 0.1371, 0.6088], ["O", "4e", 0.3735, 0.6574, 0.9378], ["O", "4e", 0.4885, 0.0825, 0.1354]]}}, "notes_on_the_results": {"notes": ["Another state ties with parallel spins, which are shown by convention.", "The lowest orders that were compared lie within 1 meV per magnetic atom of each other, so in this method the crystal would order only below about 10 K, if at all, unless other pairs of spins couple more strongly.", "Through its 8 O, Na shares edges with 1 Na, 2 Ti and 3 P, and corners with 3 Ti and 3 P. Through its 6 O, Ti shares edges with 2 Na, and corners with 3 Na and 6 P. Through its 4 O, P1 shares edges with 2 Na, and corners with 1 Na, 3 Ti and 1 P (P–O–P 134°). Through its 4 O, P2 shares an edge with 1 Na, and corners with 2 Na, 3 Ti and 1 P (P–O–P 134°).", "The relaxed crystal is itself among the listed phases, one from the Materials Project, and the Materials Project or the COD lists a sample in its space group.", "The magnetic order is undecided, since the lowest states are too close to rank with confidence.", "The gap depends on the order: in r²SCAN+U and on the same k-points, another state, with opposed spins and no net moment, has a gap that is 0.12 eV wider.", "Occupations of the d shells' natural orbitals, out of 1 for each spin, with U = 1.4 eV on Ti: Ti, majority 0.99, 0.21, 0.19, 0.10, 0.09 and minority 0.19, 0.18, 0.09, 0.08, 0.06.", "The electrons with a U may settle in several states, and this is the lowest that a search found in this cell.", "The band gap is direct, at Γ. Both edges of the gap belong to the majority spin. The valence bands are as high at a point near k = (0.34, 0, −0.18), to within 0.01 eV. Here k is in the reciprocal axes of the conventional cell."]}, "run_times": {"relaxation_and_ground_state": ["The learned potential PET-MAD, first guess at the structure, which DFT may not use (44 atoms): 18 s on 4 vCPUs (AMD EPYC).", "r²SCAN+U single point, 24 runs: from 10 s (44 atoms, 3×3×3 k-mesh, light settings) to 2.0 min (44 atoms, 72 k-points, spin-polarised) on 16 vCPUs, summing to 11 min.", "r²SCAN+U search for the lowest filling of the orbitals, 2 runs (44 atoms, 6 k-points, spin-polarised, light settings): 41 s to 8.5 min each on 4 vCPUs (AMD EPYC).", "r²SCAN+U relaxation (44 atoms, 3×3×3 k-mesh, spin-polarised, 9 steps): 52 s on 16 vCPUs (AMD EPYC).", "r²SCAN+U single point with band energies, 2 runs (44 atoms, 72 k-points, spin-polarised): 41 s (bands at 15 k-points) and 2.3 min (bands at 76 k-points) on 16 vCPUs.", "Together these used 4.6 vCPU-hours."]}}